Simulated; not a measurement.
{"subject": "Segregation of B in place of Si to the coincidence interface of tetragonal MoSi2(110) with Ti(0001)", "series": ["Guests in place of Si at the coincidence interface of tetragonal MoSi2(110) with Ti(0001), in which the guest changes", "B in place of Si at the interfaces of MoSi2 (C11b), in which the other material or the faces that meet changes"], "method": "Plane-wave PAW r²SCAN, at a cutoff of 450 eV, with no spin–orbit coupling, zero-point energy or entropy. The periodic cell has 108 sites and one guest for every 0.71 nm² of the interface, 9.0 Å from its images. Its size is fixed, and its second interface, whose atoms are held, is 13.5 Å away across the MoSi2. The learned potential PET-MAD proposed forms at the interface from 62 starts. r²SCAN relaxed 8 of those forms, mostly the likeliest to be lowest. The perfect crystal, in a cell of 81 sites, was searched likewise. Throughout, the perfect crystal included, the guest replaces one Si atom. It may prefer another sort of site, which isn't compared here. A guest beside a vacancy wasn't tried, and a large one may lie lower there. Nor was it tried on the sites of the Ti or inside that, where it may lie lower. Relaxations ran to 0.015 eV/Å, looser than the program's default, on 6 k-points with a Gaussian smearing of 0.25 eV. Each energy is a single point on 35 k-points, at a smearing of 0.15 eV, with a search for lower electronic states, extrapolated to no smearing. In those the program solves a few k-points and interpolates to the rest, which isn't its default, and the search's trials take a coarser mesh. The other cells' meshes are about as dense. The other methods are such single points on r²SCAN's lowest structures, scaled to their own volume of MoSi2: PBEsol (330 eV, lengths × 0.9978) and RPBE (330 eV, lengths × 1.0101). Neighbours are an element's atoms up to 1.25 times as far as its nearest. A Bader charge is left out where the program warned that the basins are ill-defined. A segregation energy is a form's energy less that of the guest's lowest form in the perfect crystal, so a negative one means that the interface binds it. The perfect crystal's lowest form was also relaxed in r²SCAN in a cell of 432 sites. That changes its lowest energy by -0.05 eV in r²SCAN, -0.03 eV in PBEsol and -0.04 eV in RPBE, and the segregation energies count from there. Whether the guest would dissolve or precipitate isn't tested.", "known_errors": "In our tests on 6 cases at interfaces, twice the area moved the lowest segregation energy by 0.04 eV on average (8% of the mean size, and at most 0.11 eV), and the change in the work of separation by 0.07 eV on average (8% of the mean size, and at most 0.18 eV). Harder searches on other potentials found a form over 0.05 eV lower, in the bulk or at the interface, in none of 20 random cases, and on the faces in 4 of 20. None of those tests had a compound wire or SiO2. In MoSi2 and WSi2 a defect's energy can converge slowly with the cell's size. So a weak binding's sign may differ at a lower coverage. ", "lab_check": "Too few measurements could be compared to pass or fail our segregation energies at interfaces. Against the only one, a loosely measured enthalpy at Al's interface with Al₂O₃, r²SCAN bound the guest too weakly, by 57% of the measured size.", "clean_interface": {"method": "r²SCAN", "surface_cells_of_wire_and_partner": [4, 9], "angle_between_their_shortest_lattice_vectors_deg": 0.1, "wire_strain_percent": 0, "partner_principal_strains_percent": [2.8, 2.5], "wire_thickness_A": 13.5, "partner_thickness_A": 9.2, "wire_atoms_in_a_full_layer": 12, "wire_atoms_added_at_the_interface": 0, "wires_outer_layers": [{"atoms": 12, "spacing_from_the_partners_first_layer_A": 2.31}], "pairs_across_the_interface": {"Mo-Ti": {"shortest_A": 2.55, "within_3.77_A": {"pairs_per_nm2": 26.8, "mean_A": 3.3}}, "Si-Ti": {"shortest_A": 2.43, "within_3.25_A": {"pairs_per_nm2": 24.0, "mean_A": 2.73}}}, "work_of_separation_J_m2": 3.98, "work_of_parting_one_layer_within_the_wire_J_m2": 3.75, "found_by": "learned potentials' searches over translations and the number of the wire's formula units, with the lowest forms relaxed in r²SCAN. The orientation and termination were chosen, and the interface was kept sharp."}, "doubts": ["Some of these results are doubtful; see the notes after them."], "in_the_perfect_crystal": [{"form": "in place of Si", "r²SCAN": {"site_without_the_guest": {"neighbours": "9 Si at a mean 2.88 Å and 5 Mo at a mean 2.60 Å", "Voronoi_volume_A3": 13.4}, "guest_to_neighbours_A": {"Si": [2.38, 2.61, 2.61, 2.61, 2.62], "Mo": [2.51, 2.51, 2.51, 2.51, 2.77]}, "guest_Voronoi_volume_A3": 12.7, "largest_move_of_the_host_A": 0.09, "guest_Bader_charge_e": -0.56}}], "at_the_interface": [{"form": "in place of Si, 2.1 Å from the plane (the tightest site)", "such_places_per_nm2": 1.41, "r²SCAN": {"site_without_the_guest": {"neighbours": "4 Mo at a mean 2.57 Å, 6 Si at a mean 2.69 Å and 1 Ti at a mean 2.43 Å", "Voronoi_volume_A3": 12.7}, "guest_off_that_site_A": 1.3, "guest_to_neighbours_A": {"Si": [1.99, 2.01, 2.06], "Mo": [2.4, 2.4, 2.43, 2.7], "Ti": [2.49]}, "guest_Voronoi_volume_A3": 10.3, "largest_move_of_the_host_A": 0.87, "segregation_energy_eV": -1.1}}, {"form": "in place of Si, 1.4 Å from the plane", "such_places_per_nm2": 1.41, "r²SCAN": {"site_without_the_guest": {"neighbours": "4 Mo at a mean 2.56 Å, 6 Si at a mean 2.70 Å and 1 Ti at a mean 2.44 Å", "Voronoi_volume_A3": 12.7}, "guest_to_neighbours_A": {"Ti": [2.21], "Mo": [2.24, 2.58, 2.58, 2.68], "Si": [2.25, 2.43, 2.55, 2.55]}, "guest_Voronoi_volume_A3": 11.2, "largest_move_of_the_host_A": 0.35, "segregation_energy_eV": -0.94}}, {"form": "in place of Si, 0.5 Å from the plane", "such_places_per_nm2": 2.82, "r²SCAN": {"site_without_the_guest": {"neighbours": "4 Si at a mean 2.65 Å, 4 Mo at a mean 2.64 Å and 3 Ti at a mean 2.84 Å", "Voronoi_volume_A3": 14.1}, "guest_off_that_site_A": 0.91, "guest_to_neighbours_A": {"Si": [2.03], "Ti": [2.26, 2.28, 2.44], "Mo": [2.36, 2.36]}, "guest_Voronoi_volume_A3": 12.9, "largest_move_of_the_host_A": 0.13, "segregation_energy_eV": -0.32}}, {"form": "in place of Si, 0.6 Å from the plane", "such_places_per_nm2": 1.41, "r²SCAN": {"site_without_the_guest": {"neighbours": "4 Mo at a mean 2.64 Å, 4 Si at a mean 2.67 Å and 3 Ti at a mean 2.84 Å", "Voronoi_volume_A3": 14.2}, "guest_off_that_site_A": 0.88, "guest_to_neighbours_A": {"Si": [2.05], "Ti": [2.31, 2.31, 2.45], "Mo": [2.34, 2.35, 2.93]}, "guest_Voronoi_volume_A3": 13.0, "largest_move_of_the_host_A": 0.12, "segregation_energy_eV": -0.2}}, {"form": "in place of Si, 3.5 Å from the plane", "such_places_per_nm2": 1.41, "r²SCAN": {"site_without_the_guest": {"neighbours": "5 Si at a mean 2.57 Å and 5 Mo at a mean 2.60 Å", "Voronoi_volume_A3": 13.0}, "guest_to_neighbours_A": {"Si": [2.21, 2.26, 2.71, 2.73, 2.73], "Mo": [2.4, 2.43, 2.45, 2.45]}, "guest_Voronoi_volume_A3": 11.9, "largest_move_of_the_host_A": 0.33, "segregation_energy_eV": -0.2}}, {"form": "in place of Si, 0.6 Å from the plane (the roomiest site)", "such_places_per_nm2": 1.41, "r²SCAN": {"site_without_the_guest": {"neighbours": "4 Mo at a mean 2.63 Å, 4 Si at a mean 2.67 Å and 3 Ti at a mean 2.87 Å", "Voronoi_volume_A3": 14.2}, "guest_off_that_site_A": 0.86, "guest_to_neighbours_A": {"Si": [2.06], "Mo": [2.34, 2.34], "Ti": [2.34, 2.34, 2.46]}, "guest_Voronoi_volume_A3": 13.1, "largest_move_of_the_host_A": 0.13, "segregation_energy_eV": -0.09}}], "lowest_form": {"segregation_energy_eV": {"r²SCAN": -1.1, "PBEsol": -0.85, "RPBE": -0.95}, "agreement": "The methods agree on the sign. In r²SCAN, PBEsol and RPBE the interface binds the guest. They span 0.25 eV, or 23% of the largest."}, "cohesion": {"method": "The cell is parted between its two materials by 13 Å of vacuum, with a dipole correction, and relaxed. The change in the work of separation is the guest's energy on the faces less that in its lowest form at the interface (Rice and Wang's measure), so a positive one strengthens it and a negative one embrittles it. This is ideal brittle parting, with no plasticity, and it matters only as far as the guest gathers there. r²SCAN relaxed 3 of the potential's forms on the faces. The two materials stay joined at the cell's second interface.", "lab_check": "This sort missed its lab check, of the sign of a guest's effect on adhesion. With the guest in the lowest form that counted on either face, r²SCAN (in some cases r²SCAN+rVV10) had the right sign in 12 of 13 cases where it lowers a measured adhesion, and in 6 of 11 where it raises one (3 of 11 before we found values on oxides' faces unsound, and stopped counting them). With the guest kept on the wire's face those were 9 of 13 and 9 of 11. Most of the measurements are loose, and a bare face can be far more reactive than a real one.", "doubts": ["Some of these results are doubtful; see the notes after them."], "with_the_guest_on_the_face_of_the_wire": {"form": "1.0 Å beneath the outermost plane of the face of MoSi2, with one Si site left empty 1.6 Å away", "r²SCAN": {"site_without_the_guest": {"neighbours": "4 Si at a mean 2.61 Å and 4 Mo at a mean 2.61 Å"}, "guest_off_that_site_A": 1.58, "guest_to_neighbours_A": {"Si": [2.0, 2.02, 2.03], "Mo": [2.31, 2.39, 2.52, 2.65]}, "guest_Voronoi_volume_A3": 13.0, "largest_move_of_the_host_A": 0.38, "guest_Bader_charge_e": -1.72, "change_in_work_function_eV": 0.19, "segregation_energy_eV": -0.34}, "change_in_work_of_separation_eV_per_guest": {"r²SCAN": 0.76, "PBEsol": 0.81, "RPBE": 0.7}, "at_this_coverage": {"r²SCAN": {"J_m2": 0.17, "percent_of_the_clean_work": 4.3}}, "agreement": "The methods agree on the sign. In r²SCAN, PBEsol and RPBE it raises the work of this parting, which may not be the easiest. They span 0.11 eV, or 14% of the largest."}, "with_the_guest_on_the_face_of_the_other_material": "No form there counted, so there's no value, though that parting may be the easier one.", "notes_on_the_results": {"doubts": ["In r²SCAN, PBEsol and RPBE, on the faces, the cell without the guest is magnetic, and the guest can change its moments.", "The clean MoSi2 parts more easily within itself, so this isn't where the joint would break, and its own atoms may also gain by staying on the other face."]}}, "structure": {"about": "The lowest form at the interface, relaxed in r²SCAN, in Å, from the guest outwards. The interface is normal to z.", "cell": [[9.035, 0.0, 0.0], [4.496, 7.837, 0.0], [-0.394, -0.228, 22.774]], "atoms": "B 0.00 0.00 0.00; Si -1.27 0.61 -1.41; Si -0.06 -1.56 1.27; Si 1.20 -0.92 -1.41; Mo 2.22 -0.20 0.88; Mo -2.24 -0.21 0.84; Mo 1.08 1.77 -1.27; Ti -0.05 1.09 2.23; Mo -1.12 -2.12 -1.26; Si 2.11 2.40 1.06; Si -2.19 2.35 1.03; Si -1.15 3.11 -1.24; Si 3.36 0.49 -1.28; Si 2.29 -2.75 1.09; Si -0.01 1.14 -3.57; Si -3.39 -0.82 -1.38; Si -2.32 -2.74 1.14; Si 1.10 -3.47 -1.20; Si -0.05 -1.50 -3.56; Mo -0.04 3.82 0.92; Ti 1.43 -1.53 3.35; Ti -1.49 -1.50 3.38; Mo -3.44 1.79 -1.28; Mo 2.23 -0.18 -3.57; Mo -2.28 -0.17 -3.57; Ti 2.97 1.19 3.21; Ti -3.02 1.21 3.31; Si 3.34 3.11 -1.20; Si 4.53 1.02 1.10; Si -4.52 -1.48 0.66; Si 2.21 2.43 -3.51; Si -2.32 2.45 -3.55; Si -3.39 -3.47 -1.26; Si -2.26 -2.78 -3.54; Si 2.25 -2.80 -3.59; Mo -0.03 3.74 -3.55; Ti -1.59 3.69 3.24; Ti 1.51 3.70 3.28; Ti 1.42 0.33 5.45; Ti -4.53 -1.46 3.10; Ti -1.51 0.28 5.52; Si 4.49 1.15 -3.56; Mo 4.49 3.71 1.02; Si -1.17 0.47 -5.82; Si -4.56 -1.50 -3.59; Si 1.12 -0.83 -5.85; Ti -0.06 -2.35 5.65; Ti -0.05 2.79 5.46; Mo 1.10 1.78 -5.80; Mo -5.68 -2.15 -1.35; Mo -1.16 -2.13 -5.81; Ti 3.05 -2.36 5.46; Si -1.15 3.10 -5.84; Ti -3.07 -2.36 5.52; Si 3.35 0.47 -5.86; Si -3.42 -0.83 -5.84; Mo 4.47 3.74 -3.54; Si 1.10 -3.44 -5.82; Ti 4.48 3.76 3.57; Ti 2.93 2.83 5.61; Mo -3.42 1.78 -5.81; Ti 4.45 0.24 5.48; Si 3.37 3.10 -5.79; Si -3.42 -3.44 -5.84; Ti -0.07 1.11 7.77; Ti 1.49 -1.45 7.75; Si 0.00 1.15 -8.03; Ti -1.55 -1.42 7.89; Si -0.02 -1.49 -8.11; Mo -2.31 -0.19 -8.05; Mo 2.23 -0.18 -8.10; Mo -5.67 -2.14 -5.83; Ti 2.98 1.14 7.86; Ti -3.00 1.09 7.88; Si 2.20 2.42 -8.03; Ti 5.99 2.86 5.61; Ti -1.52 3.72 7.76; Si -2.30 2.44 -8.11; Ti 1.48 3.74 7.86; Si -2.28 -2.78 -8.11; Mo -0.04 3.75 -8.10; Si 2.25 -2.78 -8.19; Ti -4.50 -1.45 7.77; Si 4.49 1.13 -8.11; Si -4.56 -1.49 -8.19; Ti 4.44 3.71 7.92; Mo 4.50 3.76 -8.05; Si -1.14 0.49 -10.06; Ti 1.46 0.20 10.06; Ti 0.03 -2.34 10.10; Ti -1.55 0.25 10.28; Ti -0.10 2.89 10.06; Mo 1.10 1.79 -10.28; Ti 2.98 -2.36 9.81; Si 1.05 -0.77 -10.49; Mo -1.15 -2.14 -10.29; Ti -3.09 -2.34 10.11; Si -1.14 3.02 -10.49; Si -3.35 -0.79 -10.47; Si 3.33 0.53 -10.49; Si 3.34 3.08 -10.07; Ti 2.95 2.86 10.27; Ti 4.47 0.21 10.11; Si 1.05 -3.47 -10.47; Mo 3.36 -2.14 -10.41; Si -3.37 -3.49 -10.49; Mo 5.61 1.79 -10.29; Ti 6.03 2.91 10.10"}, "notes_on_the_results": {"doubts": ["Some forms at the interface were set aside, since their host stayed below the clean cell's energy without the guest. So that cell isn't its own lowest form.", "A form at the interface that relaxed about 0.1 eV lower isn't counted, since in it the host took a lower form of its own, whose gain isn't in that figure."]}, "run_times": ["relaxations with the learned potential PET-MAD, which propose the guest's sites, 3 runs (81 to 108 atoms): 52 to 201 s each on 16 vCPUs (AMD EPYC, Intel Xeon).", "r²SCAN relaxation, 15 runs (81 to 108 atoms): 65 to 698 s each on 8 vCPUs (AMD EPYC, Intel Xeon).", "r²SCAN single point, with a search for lower electronic states, in the DFT code, 11 runs (81 to 108 atoms): 231 to 1,606 s each on 8 vCPUs (AMD EPYC, Intel Xeon).", "PBEsol stresses of the perfect crystal, for its lattice, in the DFT code (3 atoms): 20 s on 16 vCPUs (AMD EPYC).", "PBEsol single point, with a search for lower electronic states, in the DFT code, 6 runs (81 to 108 atoms): 78 to 835 s each on 8 vCPUs (AMD EPYC, Intel Xeon).", "RPBE stresses of the perfect crystal, for its lattice, in the DFT code (3 atoms): 19 s on 16 vCPUs (AMD EPYC).", "RPBE single point, with a search for lower electronic states, in the DFT code, 6 runs (81 to 108 atoms): 85 to 479 s each on 8 vCPUs (AMD EPYC, Intel Xeon).", "r²SCAN relaxation, in which at least one calculation stopped for want of memory, 5 runs: 247 to 1,229 s each on 8 vCPUs (AMD EPYC, Intel Xeon).", "r²SCAN relaxation (108 atoms): 30 s on one H200.", "r²SCAN relaxation, 3 runs (108 atoms): 612 to 905 s each on 16 vCPUs (AMD EPYC 9755, Intel Xeon).", "r²SCAN relaxation, 2 runs (108 to 432 atoms): 19 to 41 s each on one H100.", "r²SCAN single point, with a search for lower electronic states, in the DFT code (108 atoms): 89 s on one H200.", "r²SCAN single point, with a search for lower electronic states, in the DFT code, 3 runs (108 to 432 atoms): 49 to 103 s each on one H100.", "PBEsol single point, with a search for lower electronic states, in the DFT code, 3 runs (108 to 432 atoms): 21 to 42 s each on one H100.", "PBEsol single point, with a search for lower electronic states, in the DFT code (108 atoms): 39 s on one H200.", "RPBE single point, with a search for lower electronic states, in the DFT code, 3 runs (108 to 432 atoms): 19 to 43 s each on one H100.", "RPBE single point, with a search for lower electronic states, in the DFT code (108 atoms): 40 s on one H200.", "rev-vdW-DF2 stresses of the perfect crystal, for its lattice, in the DFT code (3 atoms): 36 s on 16 vCPUs (Intel Xeon).", "rev-vdW-DF2 single point, with a search for lower electronic states, in the DFT code, 2 runs (81 atoms): 101 to 112 s each on 8 vCPUs (AMD EPYC).", "rev-vdW-DF2 single point, with a search for lower electronic states, in the DFT code, 2 runs (432 atoms): 21 to 34 s each on one H100."]}